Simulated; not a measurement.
{"formula": "Bi3AuSe2", "space_group": "P-3m1", "property": "relaxed structure and formation energy", "method": {"name": "r²SCAN+rVV10", "program": "dft", "known_error": "On layered crystals in our tests, it missed measured formation enthalpies by 0.08 eV per atom and volumes by 1.9% on average. Its competing phases and elements may have used any of our builds. Put on one zero, their energies agreed within 0.13 meV per atom in nine of ten, but about one magnetic run in fifty ended in another state."}, "notes": ["The hull is built from a list of measured and predicted phases of these elements, in the same method. Most of those were relaxed by a learned potential and then loosely by DFT, which in a few left the potential's cell as it was.", "In our tests the cohesive energies of 22 transition metals missed by 0.4 eV per atom on average, and a compound carries its elements' errors in proportion.", "Without spin–orbit coupling, which lowers free atoms of Tl, Pb, Bi and Po, the cohesive energy is too high.", "The states at the Fermi level are averaged over about 0.1 eV.", "A label such as Bi1 counts that element's sites, in the structure's order.", "The formation energy is relative to rhombohedral Bi, fcc Au and trigonal Se.", "Our list of phases has no other structure of this formula, so none was compared."], "caution": "Some of these results are doubtful; see the notes after them.", "values": {"formation_energy_eV_per_atom": -0.202, "energy_above_hull_meV_per_atom": 43, "cohesive_energy_eV_per_atom": 3.01, "band_gap_eV": 0.0, "states_at_fermi_level_per_eV_per_atom": 0.4, "unenhanced_sommerfeld_coefficient_mJ_per_K2_per_mol_of_atoms": 0.95, "density_g_per_cm3": 9.79, "volume_Å3_per_atom": 27.77, "magnetic_order": "none", "formation_energy_with_spin_orbit_eV_per_atom": -0.144, "band_gap_with_spin_orbit_eV": 0.0, "states_at_fermi_level_with_spin_orbit_per_eV_per_atom": 0.53, "dimensions_of_bonding": 2, "is_polar": false, "nearest_neighbours_Å": {"Bi–Au": 2.85, "Bi–Se": 2.86}, "neighbours": {"Bi1": "6 Se (3 at 2.86 and 3 at 3.06 Å) [BiSe₆ octahedron, angles 85 to 93°]", "Bi2": "3 Au at 2.87 Å and 3 Se at 3.13 Å", "Bi3": "3 Au at 2.85 Å [trigonal pyramid]", "Au": "6 Bi (3 at 2.85 and 3 at 2.87 Å) [octahedron]", "Se1": "3 Bi at 2.86 Å [SeBi₃ trigonal pyramid]", "Se2": "6 Bi (3 at 3.06 and 3 at 3.13 Å) [SeBi₆ octahedron, angles 83 to 96°]"}, "shortest_distances_of_other_pairs_Å": {"Bi–Bi": 3.43}, "lowest_mixture_of_other_formulas": [{"formula": "Bi2Se3", "space_group": "R-3m", "share_of_atoms": 0.556, "formation_energy_eV_per_atom": -0.439, "structure_is_from": "the Materials Project"}, {"formula": "AuBi2", "space_group": "Pa-3", "share_of_atoms": 0.333, "formation_energy_eV_per_atom": -0.003, "structure_is_by_analogy": true}, {"formula": "AuBi", "space_group": "P6_3/mmc", "share_of_atoms": 0.111, "formation_energy_eV_per_atom": -0.004, "structure_is_from": "Alexandria"}], "energy_above_that_mixture_meV_per_atom": 43}, "structure": {"cell": {"a": 4.134, "c": 22.514}, "sites": [["Bi", "2c", 0, 0, 0.1307], ["Bi", "2d", "1/3", "2/3", 0.3057], ["Bi", "2d", "1/3", "2/3", 0.5546], ["Au", "2c", 0, 0, 0.3762], ["Se", "2d", "1/3", "2/3", 0.0607], ["Se", "2d", "1/3", "2/3", 0.7842]], "relaxed_in": "r²SCAN+rVV10", "before_relaxation": {"source": "a calculated one, made by putting other elements into a structure from the Materials Project or the Crystallography Open Database and relaxing it with the learned potential PET-OMat", "space_group": "P-3m1", "cell": {"a": 4.252, "c": 23.431}, "sites": [["Bi", "2c", 0, 0, 0.1493], ["Bi", "2d", "1/3", "2/3", 0.3149], ["Bi", "2d", "1/3", "2/3", 0.556], ["Au", "2c", 0, 0, 0.3826], ["Se", "2d", "1/3", "2/3", 0.084], ["Se", "2d", "1/3", "2/3", 0.7707]]}}, "notes_on_the_results": {"notes": ["DFT reaches this structure both by itself and after a learned potential has taken the relaxation's first steps. No distortion of lower symmetry was looked for, except any that an order of spins or orbitals brings, so the crystal may be unstable against one.", "The values with spin–orbit coupling rest on a further run, with no atom moved. All the others leave it out. In our tests on four compounds of Pb, formation energies lay 0.12 eV per atom below measured enthalpies on average without the coupling, and 0.03 below with it. The coupling's change in the states at the Fermi level is only rough, above all near a band's edge, since its tetrahedra aren't corrected for the bands' curvature.", "The crystal's relaxation moved far from the starting structure.", "Through its 6 Se, Bi1 shares edges with 9 Bi, and corners with 3 Bi (Bi–Se–Bi 178°). Through its 3 Se, Bi2 shares edges with 3 Bi, and corners with 9 Bi (Bi–Se–Bi 83 to 178°). That count leaves out Au.", "The strongest bonds, judged by their lengths, form layers, and the shortest contact between those is Bi–Bi at 3.43 Å.", "No moments survive from a start with parallel spins."]}, "run_times": {"relaxation_and_ground_state": ["r²SCAN+rVV10 single point, 3 runs (12 atoms): from 14 s (144 k-points, light settings) to 26 s (36 k-points, spin-polarised) on 4 vCPUs, summing to 55 s.", "r²SCAN+rVV10 single point (12 atoms, 144 k-points, spin-polarised, light settings): 5 s on 16 vCPUs (AMD EPYC).", "r²SCAN+rVV10 relaxation, 2 runs (12 atoms): 33 s (98 k-points, 7 steps) and 48 s (144 k-points, 8 steps) on 4 vCPUs (AMD EPYC).", "r²SCAN+rVV10 relaxation, 2 runs (12 atoms): 11 s (98 k-points, 4 steps) and 14 s (288 k-points, 5 steps) on 16 vCPUs (AMD EPYC).", "r²SCAN+rVV10 single point with band energies (12 atoms, 200 k-points, bands at 100 k-points): 3 s on one H100 GPU.", "r²SCAN+rVV10 single point with density of states (12 atoms, 98 k-points, 784-point k-mesh for the density of states): 9 s on 16 vCPUs (AMD EPYC).", "r²SCAN+rVV10+SOC single point with density of states (12 atoms, 98 k-points, 784-point k-mesh for the density of states): 4 s on one H100 GPU.", "Together these used 19 vCPU-minutes and 7 s of an H100."]}}